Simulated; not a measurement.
{"formula": "BiGaO3", "space_group": "P4mm", "property": "refractive index and optical absorption", "method": {"name": "r²SCAN by independent particles, moved to HSE06's gap, without excitons, local fields, phonons or spin–orbit coupling", "program": "dft", "known_error": "In our tests on 54 crystals with direct gaps over 1.2 eV, it missed the refractive index measured below the gap by 3% on average, while Abbe numbers were about a quarter too high, and absorption near the edge was often only half the measured."}, "notes": ["If p, d or f levels of Bi form a band edge, spin–orbit coupling mixes them, which can shrink the spread between polarisations.", "The onsets share the error of HSE06's gap. In our tests on 56 compounds of Tl, Pb or Bi, HSE06 without spin–orbit coupling missed the measured gap by 0.5 eV on average, and was usually too wide.", "The remaining notes are on the crystal's structure and ground state.", "With spin–orbit coupling a gap in r²SCAN is usually too narrow, so it needn't be nearer the real one than the gap without."], "caution": "Some of these results are doubtful; see the notes after them.", "structure": {"cell": {"a": 3.675, "c": 4.746}, "sites": [["Bi", "1a", 0, 0, 0], ["Ga", "1b", 0.5, 0.5, 0.4394], ["O", "1b", 0.5, 0.5, 0.8218], ["O", "2c", 0.5, 0, 0.2947]], "relaxed_in": "r²SCAN", "starting_structure": "a calculated one from the Open Quantum Materials Database"}, "values": {"refractive_index_at_long_wavelengths": 2.26, "electronic_permittivity": 5.11, "refractive_index_at_589_nm": 2.34, "refractive_index_at_589_nm_by_polarisation": {"across c": 2.4, "along c": 2.22}, "birefringence_at_long_wavelengths": 0.148, "birefringence_at_589_nm": 0.177, "abbe_number": 21, "onset_of_direct_absorption_at_1_per_μm_eV": 3.83, "onset_above_band_gap_eV": 0.88, "onset_of_direct_absorption_at_10_per_μm_eV": 4.5, "direct_absorption_at_589_nm_per_μm": 0, "efficiency_of_an_ideal_solar_cell_0.5_μm_thick_by_direct_absorption_percent": 0.1}, "ground_state": {"method": "r²SCAN", "program": "dft", "energy_above_hull_meV_per_atom": 35, "magnetic_order": "none"}, "notes_on_the_results": {"notes": ["Every transition is moved up by 0.61 eV, which makes the least direct gap 3.81 eV, as in HSE06. The band gap in HSE06 is 2.96 eV, and without phonons nothing is absorbed between the two.", "The transition across r²SCAN's least direct gap, at X, is allowed: its Kane energy 2|p|²/m is 2.56 eV, as a mean over polarisations (3.8 across c and 0.00 along c).", "Some polarisation reaches 1 per μm at 3.82 eV, and at 4.45 eV all of them do, a spread of 0.62 eV. By axis, it is first reached at 3.82 eV across c and 4.45 eV along c.", "Up to 11 eV, the mean ε₂, smoothed, has peaks of 7.6 at 5.3 eV and 7.3 at 6.6 eV.", "Sunlight (AM1.5G) offers 2.1 mA/cm² above the band gap of 2.96 eV, of which a film 500 nm thick on a mirror, with no reflection at its front, absorbs 0.1 by direct transitions. With only the radiative loss of a perfect absorber with that gap, a film's efficiency would be 0.1%. With so indirect a gap a real film also absorbs with a phonon's help, as silicon does, and could be far more efficient.", "Spin–orbit coupling, which is left out, narrows the least direct gap by 0.38 eV, and may move the onsets by as much. A solar cell's efficiency could be far from this one.", "The remaining notes are on the crystal's structure and ground state.", "Another structure of this formula, a measured one (COD 4002370) in space group Pcca, lies 19 meV per atom below the crystal.", "Without spin–orbit coupling, a wide gap in r²SCAN of an oxide of Bi is typically within about 10% of the measured edge of absorption."]}, "run_times": {"this_property": ["HSE06 single point with band energies (5 atoms, 180 k-points, bands at 2 k-points): 10 s on 16 vCPUs (AMD EPYC).", "r²SCAN single point with independent-particle optics, 2 runs (5 atoms, 256 k-points): 6 s (1 k-point for the optics, 9 empty bands) and 25 s (15 empty bands) on 4 vCPUs (AMD EPYC).", "Together these used 4.7 vCPU-minutes."]}}